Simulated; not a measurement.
{"reaction": "Al(tBu)3 → Al(tBu)2 + tBu", "what": "Loss of tBu from tris(tert-butyl)aluminium as a radical, in the gas", "ligands": {"tBu": "tert-butyl"}, "about": "Each species is calculated as one uncharged molecule in vacuum, in its lowest form found, whatever its form in a real solid, liquid or vapour. Molecules are chosen to fill series, and some have never been made.", "series": ["Loss of tBu from M(tBu)3 as a radical, in the gas", "Loss of X from AlX3 as a radical, in the gas", "Loss of tBu from Al(tBu)Z2 as a radical, in the gas"], "method": {"program": "The DFT code, in Gaussian basis sets, with all electrons and scalar relativity (X2C).", "structures": "Shapes, conformers and spins were searched with the learned potential OrbMol-v2. The lowest few of each spin were then relaxed in PBE0-D3(BJ), which also gave the harmonic vibrations. That used x2c-TZVPPall on C and H, and the energies' basis on other atoms.", "energies": "Single points on those structures, each with a search for lower electronic states, in x2c-TZVPPall (quadruple zeta from K on) with added diffuse functions, and with no counterpoise correction. Open shells are unrestricted, and so is a singlet where that lowers it. Each species has the spin that is lowest in ωB97M-V, which is the main method. ωB97M(2) is a double hybrid.", "CCSD(T)": "On restricted Hartree–Fock orbitals, in x2c-TZVPPall, plus MP2's change on going to x2c-QZVPPall with added diffuse functions. Hf to Hg instead have cc-pwCVTZ-PP and cc-pwCVQZ-PP, with core potentials. The valence is correlated, with any shells just under it, and the rest is frozen. It isn't extrapolated to a complete basis.", "thermal_terms": "An ideal gas at 1 bar, of rigid rotors with PBE0-D3(BJ)'s unscaled harmonic vibrations. The entropy of modes under about 100 cm⁻¹ is damped by Grimme's formula. Only one conformer counts, so entropies and free energies of floppy molecules are rough. All the methods share these terms, and the spin–orbit shift.", "charges_and_bond_orders": "Intrinsic charges and spin populations come from the DFT code's own form of intrinsic atomic orbitals, and bond orders are Wiberg–Mayer indices in similar orbitals.", "spin_orbit_coupling": "Only degenerate radicals' first-order lowering is counted, from their PBE0 orbitals, or for a free atom from the DFT code's built-in PBE atom."}, "check_against_measurements": "This reaction counts as unchecked, as the check had too few cases like it. On 36 measured main-group bond enthalpies (nearly all to H, halogens or alkyls, and none of them to Ga or In), ωB97M-V is off by a mean of 10 kJ/mol (3.1%), and passes the marks that were set beforehand.", "check_of_the_search": "Of 139 random reactions that were searched again, with 2.5 times the effort and other random starts, 0 of 263 species and 2 of 32 saddles came out over 4 kJ/mol lower. The largest fall in a barrier was 41 kJ/mol (13%). The reaction enthalpies moved by a mean of 0.1 kJ/mol (0.04%). That leaves out 1 whose repeat hadn't ended.", "products_less_reactants": {"enthalpy_at_298_K_kJ_per_mol": {"ωB97M-V": 286.2, "PBE0-D3(BJ)": 254.9, "r²SCAN-D4": 239.3, "ωB97M(2)": 284.1, "CCSD(T)": 281.2}, "agreement": "The 5 values agree on its sign. They span 47 kJ/mol, or 16% of ωB97M-V's.", "its_parts_kJ_per_mol": {"ωB97M-V electronic energy": 297.6, "spin–orbit shift": 0.0, "PBE0-D3(BJ) zero-point energy": -14.9, "heating to 298 K": 3.5}, "PBE0-D3(BJ)_entropy_at_298_K_J_per_mol_K": 218, "ωB97M-V_Gibbs_energy_at_1_bar_kJ_per_mol": {"298 K": 221, "500 K": 176, "700 K": 133}, "D3(BJ)_dispersion's_part_of_PBE0's_value_kJ_per_mol": 25.7}, "the_broken_bond_in_PBE0-D3(BJ)": {"ligand": "tBu", "distances_Å": {"Al–C": 2.003}, "bond_order": 0.77, "relaxed_force_constant_N_per_m": 188, "ligand's_intrinsic_charge_e": -0.34, "ligand's_Bader_charge_e": -0.75, "electronic_energy_to_part_the_unrelaxed_fragments_kJ_per_mol": 317, "their_relaxation_afterwards_kJ_per_mol": {"the rest": -5, "the ligand": -46}}, "ceilings_on_the_rate": {"method": "A rough ceiling, as no path was searched: the equilibrium constant, times the rate at which the two products would rejoin if every collision of hard spheres 5 Å across did so, and at most kT/h. A barrier to rejoining, a change of spin or the need to line up makes the real rate lower, perhaps by powers of ten. It's the forward rate alone, in the high-pressure limit, so a small molecule at a reactor's pressure can be far slower, and a surface far faster. The rates aren't checked against measurements, and an error of 10 kJ/mol changes one 8-fold at 300 °C. The methods share their entropies, whose error can be tenfold too, and isn't in the spread.", "200 °C": {"log10_of_the_rate_per_s": {"ωB97M-V": -10.4, "PBE0-D3(BJ)": -6.9, "r²SCAN-D4": -5.2, "ωB97M(2)": -10.1, "CCSD(T)": -9.8}, "spread_across_methods_in_powers_of_ten": 5.2, "in_ωB97M-V": {"set_by": "the products' parting", "ΔH_kJ_per_mol": 285, "log10_of_the_prefactor_of_exp(−ΔH/RT)_per_s": 21.1}}, "300 °C": {"log10_of_the_rate_per_s": {"ωB97M-V": -4.9, "PBE0-D3(BJ)": -2.0, "r²SCAN-D4": -0.6, "ωB97M(2)": -4.7, "CCSD(T)": -4.4}, "spread_across_methods_in_powers_of_ten": 4.3, "in_ωB97M-V": {"set_by": "the products' parting", "ΔH_kJ_per_mol": 284, "log10_of_the_prefactor_of_exp(−ΔH/RT)_per_s": 21.0}}, "400 °C": {"log10_of_the_rate_per_s": {"ωB97M-V": -1.0, "PBE0-D3(BJ)": 1.4, "r²SCAN-D4": 2.6, "ωB97M(2)": -0.9, "CCSD(T)": -0.7}, "spread_across_methods_in_powers_of_ten": 3.6, "in_ωB97M-V": {"set_by": "the products' parting", "ΔH_kJ_per_mol": 282, "log10_of_the_prefactor_of_exp(−ΔH/RT)_per_s": 20.9}}}, "species": [{"species": "Al(tBu)3", "name": "tris(tert-butyl)aluminium", "formula": "C12H27Al", "spin": "singlet", "starts_relaxed": {"by the learned potential": 32, "by DFT, until clearly higher": 2}, "in_PBE0-D3(BJ)": {"bonds_to_the_centre": [{"ligand": "tBu", "count": 3, "distances_Å": {"Al–C": 2.003}, "bond_order": 0.77, "relaxed_force_constant_N_per_m": 188, "ligand's_intrinsic_charge_e": -0.34}], "angles_degrees": {"C–Al–C": [120]}, "centre's_charge_e": {"intrinsic": 1.02, "Bader": 2.24}, "dipole_moment_D": 0.14, "highest_filled_level_eV": -6.4, "orbital_gap_eV": 5.63, "zero_point_energy_kJ_per_mol": 951.7, "entropy_at_298_K_J_per_mol_K": 565, "strongest_harmonic_infrared_bands_[cm⁻¹,km/mol]": [[591, 105], [831, 88], [2991, 559], [3060, 86], [3073, 198]], "atoms_Å": "Al 0.000 0.000 0.000; C -2.726 0.509 0.965; C -1.268 0.715 1.375; C -1.090 0.148 2.780; C -0.977 2.220 1.425; H -2.995 -0.551 0.927; H -3.394 0.982 1.699; H -2.955 0.945 -0.008; H -0.075 0.276 3.162; H -1.764 0.663 3.479; H -1.331 -0.916 2.828; H -1.657 2.716 2.132; H -1.115 2.709 0.456; H 0.042 2.435 1.764; C 0.957 1.593 -2.113; C -0.177 0.580 -1.908; C -1.494 1.264 -2.260; C 0.022 -0.585 -2.878; H 1.943 1.166 -1.910; H 0.970 1.945 -3.154; H 0.841 2.479 -1.480; H -2.345 0.583 -2.186; H -1.705 2.129 -1.626; H -1.462 1.627 -3.298; H 0.001 -0.220 -3.915; H 0.976 -1.092 -2.735; H -0.771 -1.333 -2.788; C 1.297 -2.143 1.535; C 1.637 -0.995 0.585; C 2.470 0.045 1.347; C 2.495 -1.556 -0.544; H 0.715 -2.926 1.039; H 0.735 -1.814 2.409; H 2.220 -2.616 1.901; H 2.789 0.872 0.704; H 3.383 -0.418 1.746; H 1.933 0.474 2.197; H 3.412 -2.001 -0.132; H 2.804 -0.792 -1.260; H 1.979 -2.343 -1.099"}}, {"species": "Al(tBu)2", "name": "bis(tert-butyl)aluminium", "formula": "C8H18Al", "spin": "doublet", "⟨S²⟩_in_ωB97M-V": 0.752, "starts_relaxed": {"by the learned potential": 32, "by DFT, until clearly higher": 3}, "in_PBE0-D3(BJ)": {"bonds_to_the_centre": [{"ligand": "tBu", "count": 2, "distances_Å": {"Al–C": 2.021}, "bond_order": 0.78, "relaxed_force_constant_N_per_m": 159, "ligand's_intrinsic_charge_e": -0.32}], "angles_degrees": {"C–Al–C": [121]}, "centre's_charge_e": {"intrinsic": 0.64, "Bader": 1.44}, "centre's_intrinsic_spin_population": 0.79, "dipole_moment_D": 0.45, "highest_filled_level_eV": -4.84, "orbital_gap_eV": 2.99, "zero_point_energy_kJ_per_mol": 630.8, "entropy_at_298_K_J_per_mol_K": 471, "strongest_harmonic_infrared_bands_[cm⁻¹,km/mol]": [[1497, 64], [2991, 377], [3064, 82], [3071, 63], [3101, 118]], "atoms_Å": "Al 0.000 0.000 0.000; C 1.962 -1.135 -1.867; C 1.707 0.141 -1.072; C 2.901 0.421 -0.165; C 1.519 1.308 -2.043; H 2.864 -1.026 -2.485; H 2.116 -2.000 -1.216; H 1.133 -1.374 -2.537; H 2.788 1.349 0.401; H 3.075 -0.387 0.552; H 3.817 0.519 -0.764; H 1.364 2.260 -1.529; H 2.413 1.423 -2.673; H 0.673 1.151 -2.721; C 0.457 0.818 2.706; C -0.386 1.279 1.516; C -1.860 1.243 1.904; C 0.003 2.705 1.138; H 1.530 0.854 2.497; H 0.210 -0.202 3.018; H 0.275 1.468 3.573; H -2.046 1.904 2.761; H -2.507 1.577 1.088; H -2.185 0.238 2.188; H 1.063 2.797 0.889; H -0.190 3.386 1.980; H -0.573 3.080 0.287"}}, {"species": "tBu", "name": "tert-butyl radical", "formula": "C4H9", "smiles": "C[C](C)C", "spin": "doublet", "⟨S²⟩_in_ωB97M-V": 0.754}], "run_times": ["search over shapes, conformers and spins, with the learned potential OrbMol-v2, 3 runs (13 to 40 atoms): 9 to 364 s each on 4 vCPUs (AMD EPYC, Intel Xeon).", "PBE0-D3(BJ) relaxations and vibrations, in the DFT code (40 atoms): 341 s on 16 vCPUs (AMD EPYC).", "single points in four functionals, with PBE0's charges and bond orders, in the DFT code (40 atoms): 201 s on 16 vCPUs (AMD EPYC).", "PBE0-D3(BJ) relaxations and vibrations, in the DFT code (27 atoms): 437 s on 8 vCPUs (AMD EPYC).", "single points in four functionals, with PBE0's charges and bond orders, in the DFT code (27 atoms): 194 s on 8 vCPUs (AMD EPYC).", "PBE0-D3(BJ) relaxations and vibrations, in the DFT code (13 atoms): 42 s on 4 vCPUs (AMD EPYC).", "single points in four functionals, with PBE0's charges and bond orders, in the DFT code (13 atoms): 39 s on 4 vCPUs (AMD EPYC).", "CCSD(T) in a triple-zeta basis, and MP2 in a quadruple-zeta one, in the DFT code, 2 runs (27 to 40 atoms): 58 to 70 s each on one H200.", "CCSD(T) in a triple-zeta basis, and MP2 in a quadruple-zeta one, in the DFT code (13 atoms): 83 s on 8 vCPUs (AMD EPYC).", "PBE0-D3(BJ) single points of the two unrelaxed fragments, in the DFT code (27 atoms): 18 s on 8 vCPUs (AMD EPYC)."]}